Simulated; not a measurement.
{"formula": "CsBr3", "space_group": "Pnma", "property": "Raman spectrum", "method": {"name": "harmonic modes at Γ, from force constants by displacements in r²SCAN+rVV10, and Born charges and Raman tensors by perturbation theory in r²SCAN, with Placzek's formula for a powder's areas at 532 nm and 300 K, off resonance", "program": "The DFT code, with our own scripts for the modes, their symmetries and their areas", "known_error": "In our tests on 40 insulators, half of 110 measured Raman lines were met within 1.4%, and nine in ten within 7%; the line of largest area was the one that is measured strongest in 8 of 10 crystals (whose spectra we took from memory), and no efficiency was set against a measured one."}, "notes": ["Strongest means of largest area. Widths aren't calculated, and a narrow line may stand taller.", "Only a few kinds of bond are examined in naming a mode's motion, so it may also stretch others.", "The remaining notes are on the crystal's structure and ground state.", "The gap of a halide in r²SCAN+rVV10 is typically 25 to 35% too narrow, by our tests."], "caution": "Some of these results are doubtful; see the notes after them.", "values": {"lines_allowed_by_symmetry": 24, "strongest_line_cm-1": 143, "strongest_line_percent_of_area": 23, "strongest_line_efficiency_1e-9_per_cm_per_sr": 770, "total_efficiency_1e-9_per_cm_per_sr": 3300, "lines": [{"frequency_cm-1": 27, "symmetry": "B3g", "area_percent_of_strongest": null, "kinetic_energy_and_motion": "Cs 52%, Br 48%"}, {"frequency_cm-1": 27, "symmetry": "B1g", "area_percent_of_strongest": null, "kinetic_energy_and_motion": "Cs 51%, Br 49%"}, {"frequency_cm-1": 32, "symmetry": "B2g", "area_percent_of_strongest": null, "kinetic_energy_and_motion": "Br 96%; shifts Br₃ groups"}, {"frequency_cm-1": 37, "symmetry": "Ag", "area_percent_of_strongest": null, "kinetic_energy_and_motion": "Cs 52%, Br 48%"}, {"frequency_cm-1": 37, "symmetry": "Ag", "area_percent_of_strongest": null, "kinetic_energy_and_motion": "Br 58%, Cs 42%; shifts Br₃ groups"}, {"frequency_cm-1": 39, "symmetry": "B2g", "area_percent_of_strongest": null, "kinetic_energy_and_motion": "Cs 56%, Br 44%"}, {"frequency_cm-1": 41, "symmetry": "B1g", "area_percent_of_strongest": null, "kinetic_energy_and_motion": "Br 99%; turns Br₃ groups"}, {"frequency_cm-1": 42, "symmetry": "B3g", "area_percent_of_strongest": null, "kinetic_energy_and_motion": "Br 100%"}, {"frequency_cm-1": 45, "symmetry": "Ag", "area_percent_of_strongest": null, "kinetic_energy_and_motion": "Br 62%, Cs 38%"}, {"frequency_cm-1": 60, "symmetry": "B2g", "area_percent_of_strongest": 2, "kinetic_energy_and_motion": "Cs 87%"}, {"frequency_cm-1": 64, "symmetry": "Ag", "area_percent_of_strongest": 11, "kinetic_energy_and_motion": "Br 72%, Cs 28%"}, {"frequency_cm-1": 68, "symmetry": "B2g", "area_percent_of_strongest": "<1", "kinetic_energy_and_motion": "Br 65%, Cs 35%"}, {"frequency_cm-1": 77, "symmetry": "B2g", "area_percent_of_strongest": 3, "kinetic_energy_and_motion": "Br 88%"}, {"frequency_cm-1": 81, "symmetry": "Ag", "area_percent_of_strongest": 86, "kinetic_energy_and_motion": "Br 75%, Cs 25%"}, {"frequency_cm-1": 87, "symmetry": "B3g", "area_percent_of_strongest": 11, "kinetic_energy_and_motion": "Br 53%, Cs 47%"}, {"frequency_cm-1": 87, "symmetry": "B1g", "area_percent_of_strongest": 6, "kinetic_energy_and_motion": "Br 52%, Cs 48%"}, {"frequency_cm-1": 108, "symmetry": "Ag", "area_percent_of_strongest": "<1", "kinetic_energy_and_motion": "Br 86%; bends Br₃ groups"}, {"frequency_cm-1": 109, "symmetry": "B3g", "area_percent_of_strongest": "<1", "kinetic_energy_and_motion": "Br 99%; bends Br₃ groups"}, {"frequency_cm-1": 109, "symmetry": "B1g", "area_percent_of_strongest": "<1", "kinetic_energy_and_motion": "Br 100%; bends Br₃ groups"}, {"frequency_cm-1": 112, "symmetry": "B2g", "area_percent_of_strongest": 10, "kinetic_energy_and_motion": "Br 94%; bends Br₃ groups"}, {"frequency_cm-1": 143, "symmetry": "Ag", "area_percent_of_strongest": 100, "kinetic_energy_and_motion": "Br 100%; stretches Br–Br"}, {"frequency_cm-1": 151, "symmetry": "B2g", "area_percent_of_strongest": 79, "kinetic_energy_and_motion": "Br 100%; stretches Br–Br"}, {"frequency_cm-1": 194, "symmetry": "Ag", "area_percent_of_strongest": 87, "kinetic_energy_and_motion": "Br 100%; stretches Br–Br antisymmetrically"}, {"frequency_cm-1": 207, "symmetry": "B2g", "area_percent_of_strongest": 39, "kinetic_energy_and_motion": "Br 99%; stretches Br–Br antisymmetrically"}], "optical_modes_by_where_symmetry_allows_them": {"Raman": "8Ag + 4B1g + 8B2g + 4B3g", "infrared": "7B1u + 3B2u + 7B3u", "neither Raman nor infrared": "4Au"}, "mean_electronic_permittivity": 3.47}, "structure": {"cell": {"a": 9.818, "b": 6.451, "c": 9.57}, "sites": [["Cs", "4c", 0.1837, 0.25, 0.0406], ["Br", "4c", 0.1206, 0.25, 0.5604], ["Br", "4c", 0.3237, 0.25, 0.3778], ["Br", "4c", 0.4361, 0.25, 0.7593]], "relaxed_in": "r²SCAN+rVV10", "starting_structure": "a calculated one from the Materials Project"}, "ground_state": {"method": "r²SCAN+rVV10", "program": "dft", "energy_above_hull_meV_per_atom": 0, "magnetic_order": "none"}, "notes_on_the_results": {"notes": ["Its lines under 50 cm⁻¹ aren't counted among the strongest, in the shares or in the efficiencies. They lie close to the laser's own line, and their areas go nearly as the inverse square of an unsure frequency. As calculated, and in percent of the strongest line above 50 cm⁻¹, those areas are 52 at 27, 16 at 27, 16 at 32, 52 at 37, 2 at 37, under 1 at 39, 54 at 41, 37 at 42 and 37 at 45 cm⁻¹.", "The line at 194 cm⁻¹ is 87% as strong as the strongest, so a small error could make them change places.", "In the vibration at 143 cm⁻¹, with the largest move of an atom taken as 0.1 Å, the first-order changes of length include −0.01 to +0.15 Å for Br–Br (2.50 to 2.65 Å long, and changing most at 2.65) and −0.05 to +0.04 Å for Cs–Br (3.51 to 4.02 Å long, and changing most at 3.62).", "For the three strongest lines above 50 cm⁻¹, the sites with at least 15% of the kinetic energy are: Br2 (71%) and Br1 (19%) in the Ag line at 143 cm⁻¹; Br3 (57%) and Br1 (43%) in the Ag line at 194 cm⁻¹; Br3 (28%), Cs (25%), Br1 (24%) and Br2 (23%) in the Ag line at 81 cm⁻¹. An element's sites are numbered in the structure's order.", "With a least direct gap of only 2.50 eV in r²SCAN+rVV10, the Raman strengths are rough, and in our test a gap of 1.2 eV gave ZnO the wrong strongest line. They grow fast as a gap narrows, so any error in the gap shows in them, and a laser of 2.33 eV that is near the real gap, or above it, gives other strengths, by resonance.", "The lowest frequency is too near zero to tell whether the crystal would distort, since for such a vibration a real one under 20 cm⁻¹ can't be told from an imaginary one.", "A separate calculation of its harmonic spectrum, by frozen waves, found no imaginary mode at its own wavevectors."]}, "run_times": {"this_property": ["r²SCAN+rVV10 finite-difference Γ-point phonons with their ground state (16 atoms, 24 k-points): 64 s on 16 vCPUs (AMD EPYC).", "r²SCAN DFPT permittivity and Born charges with their ground state (16 atoms, 24 k-points, further k-points of its own for the field's response): 17 s on 16 vCPUs (AMD EPYC).", "r²SCAN DFPT Raman tensors and χ⁽²⁾ with their ground state (16 atoms, 36 k-points, further k-points of its own for the field's response): 96 s on 16 vCPUs (Intel Xeon).", "Together these used 47 vCPU-minutes."]}}